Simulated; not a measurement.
{"fragment": "AlH(CH3)", "formula": "AlCH4", "covered_by": "(Cp)*, 6 in the cell, or 3.7 a nm²", "abbreviations": {"Cp": "cyclopentadienyl, C5H5"}, "face": "NiAl(110)", "about": "Part of a network of reactions for the thermal atomic layer deposition of NiAl on itself. The slab was cut from the crystal at rev-vdW-DF2's lattice (a = 2.881 Å), and is 6.2 Å thick, with its lowest 50% of atoms held and Al and Ni outermost. In rev-vdW-DF2 it had the lowest surface energy of 8 endings of 5 low-index faces that aren't polar, each in its smallest cell, at chemical potentials midway between those of the film's equilibria with its two neighbouring solids. In rev-vdW-DF2's tests of this slab with Cl, CO and an adatom, a finer k-mesh than the energies' moved an energy of adsorption by up to 0.02 eV (1.2%), a wider cell (where the site was the same) by 0.01 eV (1.1%), and more held layers by 0.04 eV (2.9%), where the percentages are of those energies' mean size.", "method": "Plane-wave PAW DFT in our DFT code. rev-vdW-DF2 made the structures and vibrations, from starts that learned potentials proposed, and r²SCAN+rVV10, optB88-vdW and RPBE are single points on those structures. optB88-vdW is close kin to rev-vdW-DF2, so their agreement shows little. RPBE has no dispersion, so it binds large fragments too weakly, to the slab and to each other. A star marks what is adsorbed. Energies are electronic, with no zero-point energy unless they say so. PET-MAD ran with D3 dispersion. The slab is Al56Ni56, with its lowest 56 atoms held, in a cell of 1.64 nm² by 25 Å, with a dipole correction. Its k-mesh is 2×2 shifted for structures and 3×3 for energies, which are extrapolated from a Gaussian smearing of 0.2 eV. Each energy had a search for lower electronic states. rev-vdW-DF2's also tested for a magnet, and the other methods have spin only where it found one. In a bond or a structure the slab's atoms are marked (s) and the layer's (l), and z is from the slab's highest atom under the layer alone. Atoms count as bonded within 1.22 times the sum of their covalent radii plus 0.1 Å, and hollows of different stacking aren't told apart. Wavenumbers are with the slab held still, so by the reduced mass the stretch of a bond to one of its atoms is too low, by up to about half where that atom is much the lighter. The layer is held still too, so the stretch of a heavy atom's bond to one of its light atoms can be several times too low. The layer's copies are spectators, and whatever the equation names is added to them. Every structure has that same count, which stay whole on the slab but are arranged anew, and its energy is taken against the layer alone, as its own search arranged it, which needn't be the lowest way. What is added can squeeze the spectators into the rest of a small cell, which can cost more than on a wide face at this coverage. Only a metal atom that is added, bare or in a complex, may bond to spectators, and not if one of its ligands is their like. Any other bond to one counts as another species, and so as another step. Whether such a layer would form, or last at a process's temperature, isn't tested here.", "the_layer_alone_in_rev-vdW-DF2": {"copies_by_their_bonds": {"C to 1 Al (×2); C to 1 Ni": 3, "C to 1 Al; C to 1 Ni": 2, "C to 1 Al (×2); C to 1 Al and 1 Ni": 1}}, "known_errors": ["Against 9 binding energies of H, O and small molecules on Ru, Rh and Ir, derived from measurements, the mean absolute error was 0.33 eV (29% of the mean size) in rev-vdW-DF2, 0.49 (43%) in r²SCAN+rVV10, 0.33 (29%) in optB88-vdW and 0.29 (25%) in RPBE. In rev-vdW-DF2, all of them were too strong. RPBE's error is mostly that of NH₃ and two alkanes, which it binds too weakly or not at all. In rev-vdW-DF2, 7 differences between them of over 0.2 eV (0.61 on average) were 25% off, and 100% had the right sign. So rev-vdW-DF2 missed our pass mark (0.2 eV and 25%, with differences under 50% off and 85% right in sign). Trends between faces are barely tested. No measured case had a halogen, a precursor or a large ligand, or was on Mo or a compound.", "In all 26 whole reactions that were checked against tabulated enthalpies (of metal halides, carbonyls and RuO₄), all four methods put the way from the gaseous precursor to the film too far uphill, by a mean 1.6 to 1.9 eV a molecule (47% to 57% of the mean size). Their spread doesn't show this error, and how it's shared among the steps is unknown.", "That check is of clean faces. Among spectators only two values were checked, water's binding among O on Ru and CO's barrier to burning among O on Rh (with 0.44 of a layer, against the measured 0.5), and the mean absolute error was 0.18 eV (20% of the mean size) in rev-vdW-DF2, 0.33 (37%) in r²SCAN+rVV10, 0.18 (21%) in optB88-vdW and 0.27 (30%) in RPBE. These are too few for a pass.", "A lower arrangement may exist. A fragment that is no step's reactant has seldom had such a start.", "Of 161 random states and tops on covered faces, a search twice as long from another seed found one lower by over 0.1 eV for 29 (18%), by 1.12 eV at most, and only a higher one for 25. It found one for 1 of the 2 that had none.", "In 14 random cases with no spin in the narrower cells, VASP's r²SCAN+rVV10 gave the saddles' heights over their two ends within 0.008 eV of this program's on average (1.0% of their mean size), and 0.04 eV at worst."], "search": "The learned potential PET-MAD relaxed 70 starts, and then 32 changes to the lowest. Some were set aside, as a spectator rose out of contact with the slab (44 starts); it broke up (1 start); two spectators came within bonding distance (1 start). Another learned potential relaxed the lowest again. DFT relaxed 4 of the proposed structures.", "reaction": "Al(solid) + CH4(g) → AlH(CH3)*", "its_energy_eV": {"covered": {"rev-vdW-DF2": 0.06, "r²SCAN+rVV10": -0.01, "optB88-vdW": -0.09, "RPBE": 0.73, "range": "0.82 eV, 369% of their mean size (0.15 eV without RPBE)", "signs": "differ"}, "clean": {"rev-vdW-DF2": -0.49, "r²SCAN+rVV10": -0.67, "optB88-vdW": -0.54, "RPBE": -0.11}}, "rise_from_the_clean_face_eV": {"rev-vdW-DF2": 0.55, "r²SCAN+rVV10": 0.66, "optB88-vdW": 0.45, "RPBE": 0.84, "range": "0.39 eV, 62% of their mean size (0.21 eV without RPBE)", "signs": "agree"}, "in_rev-vdW-DF2": {"bonded": "Al to 2 Al and 1 Ni; H to 1 Al", "bonded_on_the_clean_face": "Al to 2 Al and 2 Ni; H to 1 Ni", "bonds_to_the_slab_Å": {"Al1–Ni(s)": [2.32], "Al1–Al(s)": [2.62, 2.77], "H6–Al(s)": [1.77]}, "own_bonds_Å": {"Al1–C2": 1.98, "C2–H3": 1.1, "C2–H4": 1.1, "C2–H5": 1.1, "Al1–H6": 1.75}, "bader_charge_e": 0.24, "bader_charges_e": {"Al1": 1.78, "C2": -0.71, "H3": -0.0, "H4": 0.0, "H5": 0.01, "H6": -0.84}, "work_function_eV": {"the_layer_alone": 3.99, "with_it": 3.97}, "wavenumbers_cm-1": "69 116 137 170 198 241 500 612 630 658 1170 1231 1274 1398 1405 2930 3004 3010", "to_the_nearest_spectators_Å": ["H6–H(l) 2.32", "H6–H(l) 2.45", "Al1–H(l) 2.95"], "structure_Å": "Al1 0.00 0.00 1.86; C2 0.53 -0.01 3.77; H3 -0.27 0.27 4.47; H4 1.38 0.66 3.95; H5 0.84 -1.04 4.02; H6 -0.42 -1.69 1.66; Al(s) -0.42 -1.68 -0.11; Al(s) 1.91 0.02 -0.14; Ni(s) -0.42 0.88 -0.24; H(l) -2.58 -2.23 2.31; H(l) -1.03 -4.06 1.79; H(l) -0.18 2.39 3.58"}, "notes": ["Some of the clean face's values are from a cell of another width."], "run_times": ["a search for a fragment's layers with the learned potential PET-MAD (212 atoms): 7,617 s on 16 vCPUs (AMD EPYC).", "anneals by molecular dynamics, and relaxations with a learned potential, and not DFT (172 atoms): 111 s on one shared H100.", "relaxations with a learned potential, and not DFT, 2 runs (172 to 178 atoms): 2 to 4 s each on one shared H100.", "rev-vdW-DF2 relaxation of a slab in our DFT code, 8 runs (172 to 178 atoms): 369 to 2,080 s each on 16 vCPUs (AMD EPYC, Intel Xeon).", "rev-vdW-DF2 single point on a slab in our DFT code, with a search for lower electronic states, 3 runs (172 to 178 atoms): 143 to 1,176 s each on 16 vCPUs (AMD EPYC, Intel Xeon).", "a search for a fragment's poses with the learned potential PET-MAD (118 atoms): 450 s on 16 vCPUs (Intel Xeon).", "a search for a fragment's poses among spectators with the learned potential PET-MAD (178 atoms): 2,211 s on 16 vCPUs (Intel Xeon).", "r²SCAN+rVV10 single point on a slab in our DFT code, with a search for lower electronic states, 2 runs (172 to 178 atoms): 277 to 529 s each on 16 vCPUs (AMD EPYC, Intel Xeon).", "optB88-vdW single point on a slab in our DFT code, with a search for lower electronic states, 2 runs (172 to 178 atoms): 92 to 95 s each on 16 vCPUs (AMD EPYC).", "RPBE single point on a slab in our DFT code, with a search for lower electronic states, 2 runs (172 to 178 atoms): 63 to 70 s each on 16 vCPUs (AMD EPYC).", "rev-vdW-DF2 force constants of an adsorbate by finite differences in our DFT code (178 atoms): 1,341 s on 16 vCPUs (Intel Xeon)."]}